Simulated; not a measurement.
{"formula": "Na3AgBr4", "space_group": "Pm-3m", "property": "spin–orbit splittings at the band edges", "method": {"name": "r²SCAN with spin–orbit coupling", "program": "dft", "known_error": "In our tests on 11 semiconductors with no atom heavier than tellurium, r²SCAN's split-off energies were typically 5% under the measured ones (in Carrier and Wei, arXiv:cond-mat/0403409), while its gaps are usually too narrow, and its spin splittings have had only one test against measurement (Sakano et al., arXiv:1205.3005)."}, "notes": ["The bands, and so the gap, were made self-consistent with spin–orbit coupling, with no atom moved.", "The crystal has an inversion, which with time reversal keeps every level twofold, so no band's spins are split.", "The remaining notes are on the crystal's structure and ground state.", "r²SCAN+rVV10 puts Cu's and Ag's filled d levels too high, so such a compound's gap is typically 1 to 2 eV too narrow, and can close."], "structure": {"cell": {"a": 5.842}, "sites": [["Na", "3c", 0, 0.5, 0.5], ["Ag", "1a", 0, 0, 0], ["Br", "1b", 0.5, 0.5, 0.5], ["Br", "3d", 0.5, 0, 0]], "relaxed_in": "r²SCAN+rVV10", "starting_structure": "a calculated one from the Alexandria database"}, "values": {"r²SCAN_gap_without_the_coupling_eV": 1.92, "r²SCAN_gap_with_the_coupling_eV": 1.9, "valence_top_at": "R", "conduction_bottom_at": "Γ", "valence_spin_splitting_meV": 0, "valence_spin_splitting_coefficient_α_eV_Å": 0, "conduction_spin_splitting_meV": 0, "conduction_spin_splitting_coefficient_α_eV_Å": 0}, "ground_state": {"method": "r²SCAN+rVV10", "program": "dft", "energy_above_hull_meV_per_atom": 6, "magnetic_order": "none"}, "notes_on_the_results": {"notes": ["Without the coupling, neither edge is a threefold level that lies clear of the other bands, so no split-off energy is given."]}, "run_times": {"this_property": ["r²SCAN single point, 2 runs (8 atoms): 6 s (54 k-points) and 7 s (256 k-points) on 4 vCPUs (Intel Xeon).", "r²SCAN single point with band energies, 2 runs (8 atoms, 54 k-points): 7 s (bands at 19 k-points) and 10 s (bands at 4 k-points) on 4 vCPUs (Intel Xeon).", "r²SCAN+SOC single point with band energies (8 atoms, 54 k-points, with a search for the band edges over many further k-points): 7 s on 16 vCPUs (AMD EPYC).", "Together these used 3.9 vCPU-minutes."]}}